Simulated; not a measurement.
{"formula": "VO2", "space_group": "P4_2/mnm", "property": "band gap", "method": {"name": "HSE06, without phonons or spin–orbit coupling", "program": "dft", "known_error": "In our tests on seven magnetic oxides of Ti or V, HSE06's gap was 0.9 to 2.2 eV wider than the measured one."}, "notes": ["The least direct gap is taken within one spin.", "HSE06's band edges were sought on its k-mesh, at points where the ground state's bands lie at or near their edges, and where its own levels pointed to a narrower gap. So a place that symmetry doesn't fix is usually taken from those bands, and is only rough.", "HSE06 can hold up moments and open a false gap in a compound that is really a metal, as many with one d electron or a mixed valence are.", "Coordinates of k are in the reciprocal axes of the conventional cell.", "The remaining notes are on the crystal's structure and ground state.", "A measured crystal that otherwise matches it is reported with a distortion to a lower symmetry, which the calculated one lacks.", "r²SCAN+U can choose the wrong magnetic order, or give one to a crystal that really has none.", "A U can give moments to a compound with one d electron that really has none, as it does the metal SrVO₃, and VO₂, whose ions really pair."], "structure": {"cell": {"a": 4.44, "c": 2.991}, "sites": [["V", "2a", 0, 0, 0], ["O", "4f", 0.2982, 0.2982, 0]], "relaxed_in": "r²SCAN+U (U = 1 eV on V)", "starting_structure": "a calculated one from the Materials Project"}, "values": {"band_gap_eV": 1.87, "gap_type": "indirect", "valence_top_at": "near k = (0.19, 0.19, 0.25)", "conduction_bottom_at": "R", "least_direct_gap_eV": 2.1, "least_direct_gap_at": "near k = (0.19, 0.19, 0.25)", "sizes_of_the_largest_moments_within_atomic_spheres_μB": {"V": 0.83}}, "measured": ["The measured band gap is about 0.6 eV, at an unstated temperature, for the crystal whose published structure has space group P2_1/c (quoted by Huffman et al., arXiv:1307.6022, 2013).", "A measured gap includes the effects of vibrations and of spin–orbit coupling, which usually narrow it, and an optical one is lower again by the exciton's binding. Where the gap is indirect, a value that isn't said to be direct or indirect may be the lowest direct gap.", "Measured on VO2 (phase not stated): band gap 0.6 eV (insulating phase).", "Measured on VO2 (monoclinic): band gap 0.7 eV (semiconducting phase below 67 C).", "Measured on VO2 (monoclinic M1, P21/c): optical gap 0.6 eV."], "ground_state": {"method": "r²SCAN+U", "program": "dft", "energy_above_hull_meV_per_atom": 0, "band_gap_eV": 0.46, "magnetic_order": "ferromagnetic"}, "notes_on_the_results": {"notes": ["Both edges belong to the majority spin."]}, "run_times": {"this_property": ["HSE06 single point with band energies (6 atoms, 175 k-points, bands at 4 k-points, spin-polarised): 32 s on 16 vCPUs (AMD EPYC)."]}}